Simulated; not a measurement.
{"molecule": "RhF6", "what": "The cross section and rate for the ionisation of rhodium hexafluoride by electrons, with its polarisability, in the gas", "formula": "F6Rh", "about": "Each species is calculated as one molecule in vacuum, in its lowest form found. Molecules are chosen to fill series, and some have never been made.", "series": ["The ions of MF6, in the gas", "The ions of RhFₙ, in the gas"], "method": {"structure": "The lowest form found of the neutral, a quartet, from starts that the learned potential OrbMol-v2 proposed. It was relaxed in ωB97X-D3(BJ), in PySCF.", "cross_section": "The binary-encounter-Bethe (BEB) model of Kim and Rudd (Phys. Rev. A 50, 3954), a formula with no fitted constant, on the binding and kinetic energies of Hartree–Fock orbitals from PySCF 2.15.1. Those are in def2-TZVP. The level with the largest share (79%) of the orbital that ωB97X-D3(BJ)'s ion lacks is moved to ωB97M-V's vertical ionisation energy, as is any that lies above that, and the others keep Hartree–Fock's energies, which are often too deep. The rates depend strongly on those levels, so they're rougher than the peak. It's the total over all the ions that a collision gives, but leaves out excitation followed by autoionisation. Orbitals of like energies are listed together. Atoms beyond Ne have that basis uncontracted, and SBKJC core potentials, after Huo and Kim (Chem. Phys. Lett. 319, 576). Ionisation from those cores is left out.", "on_G₀W₀'s_levels": "The same sum, on ωB97X-D3(BJ)'s orbitals in that basis, with their binding energies from PySCF's G₀W₀ (density-fitted, by analytic continuation), and with no level moved. Each estimates a band of the photoelectron spectrum, without spin–orbit coupling, though beyond about 20 eV a real band often breaks up into satellites. Levels that DFT puts deeper than 40 eV only keep DFT's energies, and are marked so. A level's make-up is Löwdin's, in the free atoms' orbitals. Each spin has levels of its own, which only roughly stand for the ion's multiplets.", "dipole_and_polarisability": "ωB97M-V without its VV10 term, in PySCF, with all electrons in x2c-TZVPPall and diffuse functions. The polarisability is the electronic part alone, from the dipole in small static fields."}, "checks_against_measurements": ["On 1 measured peak cross section of a transition metal's compound, BEB on Hartree–Fock's levels is off by 0.30 Å² (2.0%), but that is too few to judge. BEB on G₀W₀'s levels is off by 9.7%.", "The rates, and the cross sections away from the peak, aren't checked.", "On 23 measured first photoelectron bands of transition metals' compounds (mostly closed shells), G₀W₀ is off by a mean of 0.25 eV (2.6%) and at most 0.7 eV, which passes the limit of 5% that was set beforehand. Their deeper levels aren't checked.", "On 16 measured polarisabilities (of hydrides, halides, three metallocenes and OsO4), ωB97M-V is off by a mean of 0.31 Å³ (3.6%), which passes the limit of 6% that was set beforehand, as do its trends. It had no case like this one, so this counts as unchecked."], "doubts": ["Some of these results are doubtful; see the notes after them."], "vertical_ionisation_energy_eV": {"ωB97M-V": 14.63, "PBE0-D3(BJ)": 14.2, "B2GP-PLYP-D3(BJ)": 14.73}, "Hartree–Fock_orbitals_[binding_eV,kinetic_eV,electrons]": [[18.1, 89.1, 6], [18.6, 87.1, 6], [19.5, 94.4, 6, "moved to the ionisation energy"], [20.1, 84.9, 6], [20.9, 81.5, 4], [21.8, 72.7, 4], [23.9, 81.1, 2], [25.1, 82.7, 2], [27.7, 82.9, 3], [44.5, 107.9, 8], [45.3, 103.6, 4], [73.7, 66.7, 3], [81.0, 67.2, 3], [112.6, 44.6, 1], [118.6, 44.5, 1], [718.0, 1013.5, 12]], "BEB_cross_section_Å²": {"15 eV": 0.0276, "20 eV": 0.597, "30 eV": 3.14, "50 eV": 6.46, "70 eV": 8.07, "100 eV": 9.0, "200 eV": 8.7, "500 eV": 5.99, "1000 eV": 3.88}, "its_peak": {"eV": 129, "Å²": 9.18}, "BEB_rate_coefficient_for_Maxwellian_electrons_m³_per_s": {"kT = 2 eV": {"value": 1.2e-17, "with_the_methods'_highest_and_lowest_ionisation_energies": [1.2e-17, 2.2e-17]}, "kT = 3 eV": {"value": 2.3e-16, "with_the_methods'_highest_and_lowest_ionisation_energies": [2.3e-16, 3.3e-16]}, "kT = 5 eV": {"value": 3.2e-15, "with_the_methods'_highest_and_lowest_ionisation_energies": [3.1e-15, 3.8e-15]}, "kT = 10 eV": {"value": 3e-14, "with_the_methods'_highest_and_lowest_ionisation_energies": [3e-14, 3.3e-14]}}, "on_G₀W₀'s_levels": {"G₀W₀_levels_[binding_eV,kinetic_eV,electrons,make-up]": [[14.8, 96.6, 6, "86% F 2p"], [15.4, 88.4, 6, "100% F 2p"], [15.8, 95.2, 3, "100% F 2p"], [16.2, 91.0, 6, "100% F 2p"], [16.8, 83.9, 3, "97% F 2p"], [17.2, 83.3, 3, "98% F 2p"], [18.1, 80.5, 2, "92% F 2p"], [18.7, 69.7, 3, "54% F 2p, 46% Rh 4d"], [20.0, 83.7, 2, "55% F 2p, 36% Rh 4d"], [20.6, 74.5, 3, "71% Rh 4d, 29% F 2p"], [20.6, 84.4, 2, "51% F 2p, 40% Rh 4d"], [37.0, 109.3, 8, "96% F 2s"], [37.7, 104.5, 4, "86% F 2s"], [65.1, 66.1, 3, "98% Rh 4p", "DFT's"], [67.3, 66.5, 3, "98% Rh 4p", "DFT's"], [98.8, 44.5, 1, "98% Rh 4s", "DFT's"], [100.8, 44.5, 1, "98% Rh 4s", "DFT's"], [675.8, 1012.9, 12, "100% F 1s", "DFT's"]], "BEB_cross_section_Å²": {"15 eV": 0.0172, "20 eV": 1.41, "30 eV": 4.92, "50 eV": 8.84, "70 eV": 10.6, "100 eV": 11.5, "200 eV": 10.8, "500 eV": 7.24, "1000 eV": 4.65}, "its_peak": {"eV": 118, "Å²": 11.6}, "BEB_rate_coefficient_for_Maxwellian_electrons_m³_per_s": {"kT = 2 eV": 2.5e-17, "kT = 3 eV": 4.5e-16, "kT = 5 eV": 5.6e-15, "kT = 10 eV": 4.6e-14}, "agreement": "Its first level, at 14.72 eV, is within 1% of ωB97M-V's vertical ionisation energy without its spin–orbit shift. Its peak is 26% above that on Hartree–Fock's levels, and its rate at kT = 3 eV is 95% above theirs."}, "in_ωB97M-V": {"dipole_moment_D": 0.0, "mean_polarisability_Å³": 8.68}, "atoms_in_ωB97X-D3(BJ)_Å": "Rh 0.000 0.000 0.000; F -0.402 -1.395 1.083; F -0.858 1.126 1.130; F 0.860 -1.125 -1.130; F 0.402 1.395 -1.084; F 1.543 0.264 0.912; F -1.543 -0.264 -0.911", "notes_on_the_results": {"doubts": ["In ωB97M-V, RhF6⁺ at the neutral's structure is a mixture of spins (⟨S²⟩ is 2.56, against 2.00 for a pure triplet), and no energy is corrected for that."]}, "run_times": ["ωB97X-D3(BJ) relaxations of a neutral species, with its vibrations, and its single points in four functionals and with spin–orbit coupling, and its ions at that structure, its Hartree–Fock orbitals and its dipole in small fields, in PySCF (7 atoms): 2,556 s on 8 vCPUs (AMD EPYC).", "ωB97X-D3(BJ) single points of a neutral and its cation, with the neutral's Hartree–Fock orbitals and G0W0 levels, in PySCF (7 atoms): 90 s on 4 vCPUs (AMD EPYC)."]}